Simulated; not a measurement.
{"formula": "Rh5Pt12Ag", "space_group": "C2/m", "property": "orbital make-up of the electronic states", "method": {"name": "r²SCAN, with Löwdin's projections of the states", "program": "our DFT code", "known_error": "In our tests on 61 crystals, our DFT code and VASP agreed within 0.05 eV on a centre and 1 point on a share nine times in ten, but another choice of orbitals often changes a share by 10 to 60% of itself, and typically moves a centre by 0.1 eV, or by 0.3 for an early metal's d and 0.7 for a metal's p."}, "notes": ["Our DFT code projects the states on free atoms' orbitals, made orthogonal by Löwdin's method, and our own script averages over energy, so counts and shares are approximate.", "A shell's centre is the mean energy of the middle 80% of its filled states, over all its element's atoms, and its marks are the means around their 10% and 90% points. Its count includes its share of the bonds, so a formally empty shell has one too.", "Energies are from the Fermi level, and states are counted down to −12 eV. A shell may have gaps between its marks, so its centre is a mean and needn't be a level. Weight in a distant band can pull a mark far out, and the centre too.", "Densities of states are of both spins, and are converged to about 5%, except beside narrow peaks and in dips. Those at the Fermi level are averaged over about 0.1 eV, so beside a steep edge they take in its tail.", "The rest of the states lies in shells that aren't named, such as most elements' outer s, or in no orbital, as between the atoms. Most metals' empty p shells aren't projected on, so their neighbours' counts and shares take in part of that weight.", "These states are calculated without spin–orbit coupling, which would split Pt 5d.", "The remaining notes are on the crystal's structure and ground state.", "The magnetic orders were compared without spin–orbit coupling, which is strong on Rh, and can change which is lowest.", "r²SCAN can give a metal moments that are too large, or that the real one lacks, and can choose the wrong order."], "structure": {"cell": {"a": 14.352, "b": 8.311, "c": 4.806, "beta": 109.19}, "sites": [["Rh", "2a", 0, 0, 0], ["Rh", "4i", 0.1668, 0, 0.8339], ["Rh", "4i", 0.3309, 0, 0.6733], ["Pt", "4g", 0, 0.3324, 0], ["Pt", "4h", 0, 0.1619, 0.5], ["Pt", "8j", 0.166, 0.1655, 0.334], ["Pt", "8j", 0.168, 0.334, 0.8347], ["Ag", "2d", 0, 0.5, 0.5]], "relaxed_in": "r²SCAN", "starting_structure": "a calculated one from the Alexandria database"}, "values": {"filled_shells": {"Rh 4d": {"electrons_per_atom": 8.2, "centre_eV": -2.76, "lower_mark_eV": -5.7, "upper_mark_eV": -0.5}, "Pt 5d": {"electrons_per_atom": 8.9, "centre_eV": -3.45, "lower_mark_eV": -6.0, "upper_mark_eV": -0.7}, "Ag 4d": {"electrons_per_atom": 9.8, "centre_eV": -4.62, "lower_mark_eV": -6.3, "upper_mark_eV": -2.1}}, "states_at_the_fermi_level_per_eV_per_atom": 1.2, "mean_states_per_eV_per_atom_in_ranges_from_the_fermi_level": {"−1.5 to 0 eV": 1.3, "−0.3 to 0 eV": 1.41, "0 to 0.3 eV": 1.11, "0 to 1.5 eV": 0.68}, "shares_at_the_fermi_level_percent": {"Pt 5d": 57, "Rh 4d": 37, "Ag 4d": 1, "the rest": 5}, "states_at_the_fermi_level_per_eV_per_atom_of_its_element": {"Rh 4d": 1.61, "Pt 5d": 1.02, "Ag 4d": 0.21}}, "ground_state": {"method": "r²SCAN", "program": "our DFT code", "energy_above_hull_meV_per_atom": 31, "magnetic_order": "ferromagnetic"}, "notes_on_the_results": {"notes": ["Within 1.5 eV of the Fermi level the density of states, per eV and atom and averaged over about 0.1 eV, is highest (1.48) at −0.25 eV. Within 1.5 eV of the Fermi level it is lowest (0.27) at the upper end of that range."]}, "run_times": {"this_property": ["Our DFT code, r²SCAN single point with density of states (18 atoms, 200 k-points, 1,500-point k-mesh for the density of states, spin-polarised): 2.9 min on 16 vCPUs (AMD EPYC)."]}}